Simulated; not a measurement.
{"formula": "KIO2F2", "space_group": "Pca2_1", "property": "band gap", "method": {"name": "HSE06, without phonons or spin–orbit coupling, but for the values that name the coupling", "program": "dft"}, "notes": ["The change that spin–orbit coupling makes to the gap is from HSE06 made self-consistent with it.", "Coordinates of k are in the reciprocal axes of the conventional cell."], "structure": {"cell": {"a": 8.296, "b": 6.076, "c": 8.319}, "sites": [["K", "4a", 0.2108, 0.0374, 0], ["I", "4a", -0.003, 0.4319, 0.2838], ["O", "4a", 0.0433, 0.6527, 0.9853], ["O", "4a", 0.2002, 0.3386, 0.2606], ["F", "4a", 0.0692, 0.7278, 0.3635], ["F", "4a", 0.0794, 0.8706, 0.7069]], "relaxed_in": "r²SCAN", "starting_structure": "a calculated one from the Materials Project"}, "values": {"band_gap_eV": 5.71, "gap_type": "indirect, but nearly direct", "valence_top_at": "Γ", "conduction_bottom_at": "zone-boundary point k = (0, 0.5, 0)", "least_direct_gap_eV": 5.72, "least_direct_gap_at": "zone-boundary point k = (0, 0.5, 0)", "band_gap_with_spin_orbit_eV": 5.46, "least_direct_gap_with_spin_orbit_eV": 5.49}, "ground_state": {"method": "r²SCAN", "program": "dft", "energy_above_hull_meV_per_atom": 0, "band_gap_eV": 4.75, "band_gap_with_spin_orbit_eV": 4.51, "magnetic_order": "none"}, "notes_on_the_results": {"on_the_method": {"known_error": "In our tests on crystals other than halides to which it gave 4 to 6 eV, HSE06 missed 14 measured band gaps by 0.4 eV on average, nearly always too narrow, and 28 edges of absorption by as much, either way."}}, "run_times": {"this_property": ["HSE06 single point with band energies, 2 runs (24 atoms): 33 s (12 k-points, bands at 3 k-points) and 54 s (3×3×3 k-mesh, bands at 9 k-points) on 16 vCPUs (AMD EPYC).", "HSE06+SOC single point with band energies (24 atoms, 12 k-points, bands at 3 k-points): 3.6 min on 32 vCPUs (AMD EPYC).", "Together these used 2.3 vCPU-hours."]}}